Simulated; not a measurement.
{"formula": "TmPtP", "space_group": "P-6m2", "property": "electric field gradients and quadrupole couplings", "method": {"name": "r²SCAN", "program": "our DFT code", "known_error": "In our tests on 74 crystals, 83 quadrupole couplings of various elements lay typically 10% from the measured ones, and within 25% four times in five, though small ones can be far off."}, "notes": ["The gradients are for atoms at rest. Vzz is the tensor's principal value of largest size.", "Spin–orbit coupling is left out, which can move the gradients at and beside Pt. In our tests it moved some heavy elements' by next to nothing, and Bi's in Bi₂Se₃ by over half.", "In our tests on five metals of lanthanides with 4f in the core, each relaxed in both codes, our DFT code's and VASP's gradients at atoms other than the lanthanide and Pt differed by up to a quarter, and small ones and their asymmetries by more.", "The remaining notes are on the crystal's structure and ground state.", "Tm is calculated as trivalent, with its 4f electrons held in the core, so their moment and levels are left out. Its PAW file is pslibrary's, regenerated with an added f projector that was set by agreement with VASP.", "The ground state's values with spin–orbit coupling are our DFT code's without it, plus the changes that VASP finds in r²SCAN, since our DFT code can't add it with our PAW files that hold 4f electrons in the core."], "caution": "The crystal's structure or ground state is in some doubt; see the notes after the results.", "structure": {"cell": {"a": 4.078, "c": 3.818}, "sites": [["Tm", "1a", 0, 0, 0], ["Pt", "1d", "1/3", "2/3", 0.5], ["P", "1f", "2/3", "1/3", 0.5]], "relaxed_in": "r²SCAN", "starting_structure": "a calculated one from the Materials Project"}, "values": {"sites": {"Tm": {"Vzz_1e21_V_per_m2": null}, "Pt": {"Vzz_1e21_V_per_m2": null}, "P": {"Vzz_1e21_V_per_m2": -4.33, "asymmetry": 0.0, "Vzz_axis": "along c"}}}, "ground_state": {"method": "r²SCAN", "program": "our DFT code", "energy_above_hull_meV_per_atom": 0, "magnetic_order_without_4f_moments": "none"}, "notes_on_the_results": {"notes": ["In 10²¹ V/m², Vzz comes out as +1.38 (asymmetry 0.00) at Tm. That isn't given as a value, since the 4f electrons are frozen as a round shell, which leaves out their own gradient.", "In 10²¹ V/m², Vzz comes out as +30.0 (asymmetry 0.00) at Pt. That isn't given as a value, since it's what is left of large parts that cancel, on which our codes have disagreed.", "By Löwdin's projections, P's p orbital along the axis of Vzz holds 1.41 electrons, and the two across it 1.24 each on average. These counts move charge from anions to cations, so they compare only between sites with like neighbours, and to about 0.03 electron. In our tests an imbalance of under 0.2 electron followed the gradient poorly.", "The remaining notes are on the crystal's structure and ground state.", "Only estimates put some other structures of this formula higher, so one may still be lower. They rest partly on a stored DFT result in VASP's r²SCAN, shifted by a fit to the scale of our DFT code's r²SCAN, and partly on a structure that a learned potential relaxed, and DFT didn't."]}, "run_times": {"this_property": ["Our DFT code, r²SCAN single point with electric field gradients (3 atoms, 21,141 k-points): 13 s on 16 vCPUs (AMD EPYC).", "Our DFT code, r²SCAN single point with electric field gradients (3 atoms, 8,400 k-points): 23 s on 4 vCPUs (AMD EPYC).", "Our DFT code, r²SCAN single point (3 atoms, 4,352 k-points): 19 s on 4 vCPUs (AMD EPYC).", "Together these used 6.3 vCPU-minutes."]}}